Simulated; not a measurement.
{"formula": "FeRhCu", "space_group": "P4/nmm", "property": "magnetic moments under pressure", "method": {"name": "r²SCAN, from cells of slightly less and more volume with the shape and atoms relaxed, at 0 K", "program": "dft", "known_error": "In our tests of r²SCAN on three strongly magnetic metals, the net moment's fall with pressure was within 12% of the measured one in two of them, but three times too small in YFe₂, and in 29 crystals whose d ln m/d ln V was 1 or more, another meta-GGA found no magnetic order in half, and typically differed by a factor of two in the rest."}, "notes": ["The remaining notes are on the crystal's structure and ground state.", "r²SCAN puts the magnetic metals Cr, Fe and Co too low in energy beside many of their compounds, so one that has been made can seem unstable, most of all where that element is among its competing phases.", "r²SCAN can give a metal moments that are too large, or that the real one lacks, and can choose the wrong order."], "caution": "The crystal's structure or ground state is in some doubt; see the notes after the results.", "structure": {"origin_choice": 2, "cell": {"a": 2.951, "c": 8.697}, "sites": [["Fe", "2c", 0.25, 0.25, 0.0846], ["Rh", "2c", 0.25, 0.25, 0.7508], ["Cu", "2c", 0.25, 0.25, 0.4274]], "relaxed_in": "r²SCAN", "starting_structure": "a calculated one from the Alexandria database"}, "values": {"log_moment_slope_with_log_volume": 0.42, "hydrostatic_bulk_modulus_GPa": 192}, "ground_state": {"method": "r²SCAN", "program": "dft", "energy_above_hull_meV_per_atom": 78, "magnetic_order": "ferromagnetic"}, "notes_on_the_results": {"notes": ["With 2% less and more volume (steps of 0.02 in ln V), and the shape and atoms relaxed, in the same magnetic order, the pressure changes by +4.02 and −3.64 GPa, which is a bulk modulus of 192 GPa. Each 1% of volume changes a by 0.36% and c by 0.29%.", "The integral of the spin density's size, which is 1.44 μB per atom, changes by −0.85% when squeezed and by +0.83% when stretched, so d ln m/d ln V is 0.42. The net moment changes by −0.025 and +0.025 μB per formula unit.", "The remaining notes are on the crystal's structure and ground state.", "The ground state leaves out spin–orbit coupling, which is strong on Rh, and can change or remove the moments, and with them the order and any gap."]}, "run_times": {"this_property": ["r²SCAN relaxation in a fixed cell, 5 runs (6 atoms, 1,152 k-points, spin-polarised): from 12 s to 19 s (both of those: 3 steps) on 16 vCPUs, summing to 79 s."]}}